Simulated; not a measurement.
{"formula": "Sc6Bi3Sb2Te", "space_group": "C2/m", "property": "Mössbauer parameters", "of": {"nucleus": "121Sb"}, "method": {"name": "r²SCAN+rVV10", "program": "dft", "known_error": "In our tests its isomer shifts missed 16 measured ones by 0.5 mm/s on average, and its quadrupole couplings missed 83 measured ones of various elements, three of them Sb's, by 10% in the median."}, "notes": ["The parameters are for atoms at rest. Velocities are for the γ ray of 37.13 keV. The coupling is eQVzz, for the ground level's tabulated quadrupole moment Q of −543 mb (Stone, IAEA, INDC(NDS)-0833, 2021).", "The isomer shift is against InSb, from the density at the nucleus by a straight line that is fitted to the measured shifts of 16 sites. In our tests that line put InSb itself at +0.47 mm/s, and not at zero. How well it ranks similar crystals hasn't been tested.", "Spin–orbit coupling is left out, which can move the gradients at and beside Bi, Sb and Te. In our tests it moved some heavy elements' by next to nothing, and Bi's in Bi₂Se₃ by over half."], "caution": "Some of these results are doubtful; see the notes after them.", "values": {"sites": {"Sb": {"isomer_shift_mm_per_s": 1.46, "quadrupole_coupling_mm_per_s": 0.2, "Vzz_1e21_V_per_m2": -0.47, "asymmetry": 0.29, "Vzz_axis": "at 50° to its shortest bond (to Sc)"}}}, "structure": {"cell": {"a": 18.255, "b": 4.186, "c": 8.372, "beta": 103.25}, "sites": [["Sc", "4i", 0.1684, 0, 0.5891], ["Sc", "4i", 0.1687, 0, 0.0796], ["Sc", "4i", 0.4977, 0, 0.2461], ["Bi", "2a", 0, 0, 0], ["Bi", "4i", 0.3349, 0, 0.6668], ["Sb", "4i", 0.3335, 0, 0.1674], ["Te", "2c", 0, 0, 0.5]], "relaxed_in": "r²SCAN+rVV10", "starting_structure": "a calculated one from the Alexandria database"}, "ground_state": {"method": "r²SCAN+rVV10", "program": "dft", "energy_above_hull_meV_per_atom": 12, "magnetic_order": "none"}, "notes_on_the_results": {"notes": ["At Sb, a coarser mesh of k-points changes the quadrupole coupling by 0.03 mm/s.", "By Löwdin's projections, Sb's valence shell holds 1.60 s and 4.13 p electrons, of which the p orbital along the axis of Vzz holds 1.37 electrons, and the two across it 1.38 each on average. These counts move charge from anions to cations, so they compare only between sites with like neighbours, and to about 0.03 electron. In our tests an imbalance of under 0.2 electron followed the gradient poorly. In a few test crystals an s electron was worth about −19 mm/s of shift, and a p electron +1."]}, "run_times": {"this_property": ["r²SCAN+rVV10 single point with electric field gradients, 2 runs (12 atoms): 17 s (288 k-points) and 27 s (648 k-points) on 16 vCPUs (AMD EPYC).", "r²SCAN+rVV10 single point (12 atoms, 288 k-points): 23 s on 16 vCPUs (AMD EPYC).", "Together these used 18 vCPU-minutes."]}}